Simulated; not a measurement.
{"formula": "FeSi2", "space_group": "Cmce", "property": "relaxed structure and ground state", "method": {"name": "r²SCAN0", "program": "dft", "in_general": "The crystal is relaxed with density functional theory in a plane-wave PAW code, using r²SCAN0, a hybrid of r²SCAN with a quarter of exact exchange, with spin. DFT starts from a learned potential's guess (PET-MAD or PET-OMat) where that lies near the starting structure, and from the starting structure too where the guess goes far. A few collinear magnetic orders are tried wherever a moment survives, and the relaxation keeps the starting symmetry unless such an order lowers it. All this is at 0 K, for perfectly ordered crystals, without zero-point energy, spin–orbit coupling, a Hubbard U or long-range dispersion forces. Here r²SCAN relaxes each crystal first and searches its magnetic orders. r²SCAN0 then relaxes it again on a coarser k-mesh, and its energy is corrected to the usual mesh by the change that r²SCAN shows between the two. In HSE06, where we tested it, that leaves an error of about 2 meV per atom in an insulator, and up to 20 in a metal. Where both functionals give a crystal no moments and a gap of over 0.15 eV, and r²SCAN shows that the coarser mesh displaces its structure, that is corrected in the same way."}, "caution": "Some of these results are doubtful; see the notes after them.", "values": {"volume_Å3_per_atom": 12.31, "density_g_per_cm3": 5.04, "formation_energy_eV_per_atom": 0.042, "magnetic_order": "ferrimagnetic", "net_spin_moment_μB_per_formula_unit": 0.0, "largest_atomic_spin_moment_μB": 1.37}, "structure": {"cell": {"a": 9.853, "b": 7.705, "c": 7.783}, "sites": [["Fe", "8d", 0.2167, 0, 0], ["Fe", "8f", 0, 0.1925, 0.1865], ["Si", "16g", 0.1268, 0.0449, 0.7275], ["Si", "16g", 0.128, 0.2264, 0.4504]], "relaxed_in": "r²SCAN0", "starting_structure": "a measured one from the Crystallography Open Database", "before_relaxation": {"space_group": "Cmce", "cell": {"a": 9.863, "b": 7.791, "c": 7.833}, "sites": [["Fe", "8d", 0.2146, 0, 0], ["Fe", "8f", 0, 0.1914, 0.1851], ["Si", "16g", 0.1273, 0.045, 0.7261], ["Si", "16g", 0.1282, 0.2254, 0.4488]]}}, "measured": ["Measured at an unlisted temperature: a = 9.863 Å, b = 7.791 Å and c = 7.833 Å (Dusausoy et al., Acta Crystallographica B 27, 1209, 1971; COD 2106045). The relaxed volume is 1.8% smaller. In the measured cell, the relaxed fractional coordinates put every atom within 0.03 Å of its measured place."], "notes_on_the_results": {"notes": ["Relaxed FeSi₂: space group Cmce, 24 atoms in the primitive cell, 12.31 Å³ per atom, 5.04 g/cm³", "Neighbours: Fe1 has 8 Si at 2.31 to 2.37 Å and 2 Fe at 2.98 Å. Fe2 has 8 Si at 2.31 to 2.42 Å and 2 Fe at 2.98 Å. Si1 has 4 Fe at 2.31 to 2.40 Å and 5 Si at 2.45 to 2.57 Å. Si2 has 4 Fe at 2.31 to 2.42 Å and 5 Si at 2.47 to 2.57 Å.", "Formation energy: 0.042 eV per atom, from ferromagnetic bcc Fe (space group Im-3m) and Si (space group Fd-3m).", "Magnetism: ferrimagnetic, with no net moment. Its opposed Fe moments are equal, as in an antiferromagnet, and it counts as ferrimagnetic only because no symmetry relates their sites. Spins are opposed in all of the Fe1–Fe2 pairs at 2.98 Å and in none of the Fe1–Fe1 pairs at 3.91 Å. The moments within atomic spheres, whose radii are about 0.4 of each atom's shortest bond and so grow with it, are Fe1 1.35, Fe2 −1.37 μB. r²SCAN gives smaller moments or none. These came from a start with parallel high spins in r²SCAN0, which ended 28 meV per atom below its run from r²SCAN's state, before any atom moved. Opposed spins of that size weren't tried, so they may lie lower. r²SCAN0 didn't give both parallel and opposed spins in states that can be compared, so no energy between orders is given.", "A second start, with a U on the open shells, didn't converge in at least one of the states that were compared. So a lower state may have been missed, which can lie 0.2 eV per atom below this one.", "r²SCAN had relaxed the crystal to 12.22 Å³ per atom.", "Band gap (r²SCAN0): no result, since the search for the band edges couldn't be completed."]}, "run_times": {"this_calculation": ["r²SCAN single point, 6 runs (24 atoms): from 9 s (32 k-points) to 75 s (128 k-points) on 4 vCPUs, summing to 2.7 min.", "r²SCAN single point, 2 runs (24 atoms, 128 k-points, spin-polarised): 16 s each on 16 vCPUs (AMD EPYC).", "r²SCAN relaxation (24 atoms, 36 k-points, 6 steps): 15 s on 4 vCPUs (Intel Xeon 6975P-C).", "r²SCAN0 single point, 2 runs (24 atoms): 42 s (64 k-points) and 58 s (32 k-points) on 16 vCPUs.", "r²SCAN0 single point (24 atoms, 32 k-points, spin-polarised): 8.9 min on 16 vCPUs (AMD EPYC).", "r²SCAN0 single point, with its SCF unconverged, 2 runs (24 atoms, 32 k-points, spin-polarised): 2.4 to 6.3 min each on 16 vCPUs.", "r²SCAN0 relaxation, 2 runs (24 atoms, 32 k-points): 99 s (6 steps) and 11 min (spin-polarised, 5 steps) on 16 vCPUs (AMD EPYC).", "r²SCAN single point with band energies, 2 runs (24 atoms, 72 k-points): 7 s (bands at 20 k-points) and 14 s (bands at 102 k-points) on 16 vCPUs (AMD EPYC).", "r²SCAN0 single point with band energies (24 atoms, 64 k-points, bands at 5 k-points): 63 s on 16 vCPUs (AMD EPYC).", "Together these used 9.3 vCPU-hours."]}}